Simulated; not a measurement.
{"formula": "Mn3SiC", "space_group": "Cmcm", "property": "relaxed structure and formation energy", "method": {"name": "r²SCAN", "program": "dft", "known_error": "On magnetic metals in our tests, it missed measured formation enthalpies by 0.08 eV per atom and volumes by 2% on average. Its competing phases and elements may have used any of our builds. Put on one zero, their energies agreed within 0.13 meV per atom in nine of ten, but about one magnetic run in fifty ended in another state."}, "notes": ["A learned potential took the relaxation's first steps, and DFT finished it. No distortion of lower symmetry was looked for, except any that an order of spins or orbitals brings, so the crystal may be unstable against one.", "The hull is built from a list of measured and predicted phases of these elements, in the same method. Most of those were relaxed by a learned potential and then loosely by DFT, which in a few left the potential's cell as it was.", "In our tests the cohesive energies of 22 transition metals missed by 0.4 eV per atom on average, and a compound carries its elements' errors in proportion.", "The states at the Fermi level are averaged over about 0.1 eV.", "A label such as Mn1 counts that element's sites, in the structure's order.", "r²SCAN can give a metal moments that are too large, or that the real one lacks, and can choose the wrong order."], "values": {"formation_energy_eV_per_atom": -0.234, "energy_above_hull_meV_per_atom": 0, "cohesive_energy_eV_per_atom": 4.63, "band_gap_eV": 0.0, "states_at_fermi_level_per_eV_per_atom": 0.35, "unenhanced_sommerfeld_coefficient_mJ_per_K2_per_mol_of_atoms": 0.84, "density_g_per_cm3": 6.24, "volume_Å3_per_atom": 10.91, "magnetic_order": "ferromagnetic", "kind_of_order_is_decided_in_this_method": true, "net_moment_μB_per_formula_unit": 7.37, "dimensions_of_bonding": 3, "is_polar": false, "nearest_neighbours_Å": {"Mn–C": 1.96, "Mn–Si": 2.44}, "neighbours": {"Mn1": "2 C at 1.96 Å (151° apart), 3 Si (2 at 2.44 and 1 at 3.00 Å) and 10 Mn (4 at 2.77, 4 at 2.82 and 2 at 2.90 Å)", "Mn2": "2 C at 1.99 Å (93° apart), 3 Si (2 at 2.45 and 1 at 2.47 Å) and 9 Mn at 2.74 to 2.90 Å", "Si": "9 Mn (8 at 2.44 to 2.47 and 1 at 3.00 Å) and 2 Si at 2.90 Å", "C": "6 Mn (2 at 1.96 and 4 at 1.99 Å) [CMn₆ octahedron, angles 87 to 93°]"}, "lowest_mixture_of_other_formulas": [{"formula": "Mn5Si3", "space_group": "P6_3/mcm", "share_of_atoms": 0.533, "formation_energy_eV_per_atom": -0.378, "structure_is_from": "the Materials Project"}, {"formula": "Mn2C", "space_group": "Pnnm", "share_of_atoms": 0.4, "formation_energy_eV_per_atom": -0.077, "structure_is_by_analogy": true}, {"formula": "C", "share_of_atoms": 0.067}], "energy_above_that_mixture_meV_per_atom": -1}, "structure": {"cell": {"a": 2.898, "b": 9.942, "c": 7.57}, "sites": [["Mn", "4c", 0, 0.0494, 0.25], ["Mn", "8f", 0, 0.3656, 0.0403], ["Si", "4c", 0, 0.7473, 0.25], ["C", "4a", 0, 0, 0]], "relaxed_in": "r²SCAN", "before_relaxation": {"source": "a calculated one, made by putting other elements into a structure from the Materials Project or the Crystallography Open Database and relaxing it with the learned potential PET-OMat", "space_group": "Cmcm", "cell": {"a": 2.814, "b": 10.072, "c": 7.504}, "sites": [["Mn", "4c", 0, 0.043, 0.25], ["Mn", "8f", 0, 0.368, 0.0391], ["Si", "4c", 0, 0.7445, 0.25], ["C", "4a", 0, 0, 0]]}}, "notes_on_the_results": {"notes": ["The formation energy is relative to antiferromagnetic δ-Mn (lower in r²SCAN than its usual form), diamond Si and graphite.", "Learned potentials relaxed some other structures of this formula and put them higher, and DFT didn't calculate them. The nearest are in space groups I4/mcm and Pm-3m, and are estimated to lie about 65 and 150 meV per atom higher.", "The relaxed crystal is itself among the listed phases, one from Alexandria."]}, "run_times": {"relaxation_and_ground_state": ["The learned potential PET-OMat, first guess at the structure, which DFT may not use (10 atoms): 7 s on 4 vCPUs (AMD EPYC).", "r²SCAN single point, 11 runs (10 atoms): from 8 s (288 k-points, light settings) to 24 s (288 k-points, spin-polarised, light settings) on 4 vCPUs (AMD EPYC), summing to 3.0 min.", "r²SCAN single point, 13 runs (spin-polarised): from 7 s (20 atoms, 144 k-points, light settings) to 25 s (10 atoms, 864 k-points) on 16 vCPUs (AMD EPYC), summing to 2.6 min.", "r²SCAN relaxation, 5 runs (spin-polarised): from 17 s (10 atoms, 432 k-points, 7 steps) to 57 s (40 atoms, 90 k-points, 10 steps) on 16 vCPUs (AMD EPYC), summing to 2.4 min.", "r²SCAN single point with band energies (10 atoms, 864 k-points, bands at 355 k-points, spin-polarised): 30 s on 16 vCPUs (AMD EPYC).", "Together these used 1.7 vCPU-hours."]}}